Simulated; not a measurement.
{"formula": "Sr3Ce2UP6", "space_group": "C2/m", "property": "band gap", "method": {"name": "HSE06, without phonons or spin–orbit coupling", "program": "dft", "known_error": "In our tests HSE06 closed several narrow gaps, of up to 0.3 eV, and an optical one of 0.75 eV. A zero can also be false where the real crystal has a lower symmetry."}, "notes": ["The run keeps the crystal's symmetry, so it could miss a gap that needs orbitals or charges to order.", "The remaining notes are on the crystal's structure and ground state.", "r²SCAN leaves the 4f electron of trivalent Ce at the Fermi level, which can make an insulator a metal. A partly filled 4f shell has several states in r²SCAN, and a calculation can end in one that is up to 0.1 eV per atom above the lowest.", "A partly filled 5f shell has several states in r²SCAN, and a calculation can end in one that is up to 0.1 eV per atom above the lowest, with another gap and another ranking of the magnetic orders. In our tests, r²SCAN's volumes for metals with moments on uranium ran from 4% too small to 7% too large.", "r²SCAN+rVV10 can give a metal moments that are too large, or that the real one lacks, and can choose the wrong order."], "caution": "The crystal's structure or ground state is in some doubt; see the notes after the results.", "values": {"band_gap_eV": 0.0}, "structure": {"cell": {"a": 7.269, "b": 12.589, "c": 7.336, "beta": 109.32}, "sites": [["Sr", "2a", 0, 0, 0], ["Sr", "4g", 0, 0.3313, 0], ["Ce", "4h", 0, 0.1663, 0.5], ["U", "2d", 0, 0.5, 0.5], ["P", "4i", 0.2532, 0, 0.7174], ["P", "8j", 0.2327, 0.3399, 0.7184]], "relaxed_in": "r²SCAN+rVV10", "starting_structure": "a calculated one from the Alexandria database"}, "ground_state": {"method": "r²SCAN+rVV10", "program": "dft", "energy_above_hull_meV_per_atom": 0, "band_gap_eV": 0.0, "band_gap_with_spin_orbit_eV": 0.0, "magnetic_order": "antiferromagnetic"}, "notes_on_the_results": {"notes": ["The bands touch, cross or nearly do, so any gap is under 0.05 eV.", "The band edges aren't followed once the gap has closed, so how far the bands overlap or have crossed is unknown.", "The remaining notes are on the crystal's structure and ground state.", "The ground state's moments on uranium are the spins alone, without the orbital moments that spin–orbit coupling brings. The real moments on uranium, and their order, may be quite different, and in many such metals they vanish.", "The ground state's Fermi level lies less than 0.1 eV above a gap of about 0.6 eV, with 2 electrons between them for every 24 atoms, and less than 0.1 eV below a gap of about 0.3 eV, with 2 holes between them for every 24 atoms. DFT can miss strong correlation in the 5f bands of uranium, so the real states at the Fermi level may be quite different."]}, "run_times": {"this_property": ["HSE06 single point with band energies, 2 runs (24 atoms, 30 k-points, bands at 8 k-points, spin-polarised): 25 to 84 min each on 32 vCPUs (Intel Xeon).", "PBEsol+U single point, with its SCF unconverged (24 atoms, 4 k-points, spin-polarised): 3.6 min on 4 vCPUs (Intel Xeon).", "PBEsol+U single point, 3 runs (24 atoms, 4 k-points, spin-polarised): 48 s to 6.3 min each on 4 vCPUs (Intel Xeon), summing to 8.2 min.", "PBEsol+U search for the lowest filling of the orbitals (24 atoms, 4 k-points, spin-polarised, light settings): 8.0 min on 4 vCPUs (Intel Xeon).", "Together these used 59 vCPU-hours."]}}